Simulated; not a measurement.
{"material": "amorphous Si₆₅B₂₁Mg₁₄ oxide", "family": "silicate glasses and oxynitrides", "design": {"base": "Si", "second": "B", "second_percent": 21, "third": "Mg", "third_percent": 14, "fourth": null, "fourth_percent": 0, "nitrogen": 0}, "nominal_atomic_percent": {"B": 7.62, "Mg": 5.08, "O": 63.7, "Si": 23.59}, "method": "One cell of this glass, which learned potentials quenched from the melt and DFT then relaxed. One cell's values scatter about the glass's. Springs kept the hot anions from pairing. So fast a quench leaves more disorder than a real glass has, and the composition may really crystallise or unmix. VASP then calculated the cells in r²SCAN+rVV10 at one k-point, without spin. A cell counts as relaxed if no force is over 0.15 eV/Å. A learned potential proposes how the ions follow a strain or a field, and directions in which it slides are pinned. That can leave one cell's modulus a fifth too high. The moduli are Voigt's averages, an upper bound. Neighbours are counted within 1.32 times the cation's usual distance to its three nearest anions, and their means are over the cations. The mean bond length averages each kind of bond's median. The formation energy is from the elements' crystals and molecules, whose runs had their own cutoff and k-meshes, with no correction. The electrons' responses are plain r²SCAN's. The spectrum is of independent electrons on a finer mesh, with the empty bands raised by HSE06's shift. Tauc's line is fitted where α is 30,000 to 200,000 per cm, and no gap is given where it ends well below the cells' lowest transitions. The index is at 633 nm, from ε∞ in a finite field, with that spectrum's dispersion.", "check_against_measurements": {"summary": "Against measurements on dense films and bulk glasses of oxides and oxynitrides, this method's mean error, and its root-mean-square error in a change, were: density 1% low and 5% (45 cases); Young's modulus 18% low and 21% (29 cases); index 1% high and 3% (34 cases); dielectric constant κ 3% low and 37% (76 cases); Tauc gap 13% low and 23% (31 cases, and 1 with no value). Over amorphous materials of all sorts, they were 1% high and 2% for 50 bond lengths, and 1% high and 13% for 53 coordination numbers. No formation energy or thermal conductivity was compared.", "properties": {"density": {"bar": "met", "least_change_taken_as_resolved": "12%"}, "Young's modulus": {"bar": "missed, with an error in a change of 21% (23% among films), against a bar of 11% and 64% for predicting no change", "least_change_taken_as_resolved": "26%"}, "refractive index": {"bar": "missed, with an error in a change of 4.1% among films, against a bar of 3.5% and 19% for predicting no change", "least_change_taken_as_resolved": "7%"}, "dielectric constant κ": {"bar": "missed, with an error in a change of 37% (45% among films), against a bar of 15% and 90% for predicting no change", "least_change_taken_as_resolved": "57%"}, "Tauc gap": {"bar": "missed, with an error in a change of 23%, against a bar of 9% and 39% for predicting no change", "least_change_taken_as_resolved": "26%"}, "mean bond length": {"bar": "missed, with an error in a change of 2.7% among films, against a bar of 2% and 22% for predicting no change", "least_change_taken_as_resolved": "4%"}, "mean coordination number": {"bar": "missed, with an error in a change of 13% (15% among films), against a bar of 10% and 69% for predicting no change", "least_change_taken_as_resolved": "17%"}}}, "atoms_in_the_cell": {"B": 8, "Mg": 5, "O": 65, "Si": 24}, "density_g_per_cm3": 2.169, "youngs_modulus_gpa": 57.103, "mean_coordination": 3.811, "mean_bond_length_angstrom": 1.623, "formation_energy_ev_per_atom": -2.874, "static_dielectric_constant": 4.148, "refractive_index": 1.472, "tauc_gap_ev": 6.952, "bulk_modulus_gpa": 41.114, "shear_modulus_gpa": 22.508, "electronic_dielectric_constant": 2.143, "hse06_gap_between_levels_at_gamma_ev": 6.099, "failures": [], "structure_from_the_learned_potential": {"cubic_cell_side_angstrom": 11.38, "positions_angstrom": {"B": [[4.162, 2.719, 6.69], [7.734, 4.919, 2.279], [6.826, 6.774, 0.431], [4.134, 1.948, 8.999], [1.294, 8.436, 8.216], [4.249, 9.204, 6.059], [5.24, 2.402, 4.241], [1.081, 1.511, 3.068]], "Mg": [[7.112, 2.778, 0.037], [7.685, 3.543, 4.961], [6.845, 0.817, 2.603], [9.489, 2.954, 2.381], [7.714, 5.911, 6.821]], "O": [[1.218, 1.264, 0.394], [1.669, 2.695, 3.328], [10.496, 10.569, 1.846], [6.547, 2.163, 4.047], [10.617, 9.116, 11.062], [4.757, 6.626, 3.461], [3.026, 2.694, 9.322], [8.791, 5.943, 5.306], [4.304, 8.742, 7.342], [6.61, 10.426, 3.2], [2.146, 5.178, 8.708], [0.905, 8.527, 4.377], [6.717, 6.098, 1.634], [4.742, 2.62, 5.484], [11.036, 6.19, 3.89], [8.63, 5.255, 8.549], [5.299, 9.319, 5.238], [7.546, 6.176, 10.823], [0.803, 3.705, 10.522], [8.964, 5.588, 2.52], [9.527, 3.757, 4.153], [10.332, 9.615, 6.402], [1.329, 7.868, 6.976], [3.108, 3.563, 6.882], [1.453, 10.013, 0.796], [2.956, 4.131, 1.534], [1.812, 0.4, 2.73], [2.981, 9.502, 5.585], [6.146, 6.8, 7.215], [3.201, 4.611, 4.088], [7.775, 3.75, 1.571], [1.746, 7.743, 9.304], [6.954, 7.838, 3.741], [6.886, 4.983, 3.581], [4.229, 6.81, 9.097], [10.054, 5.449, 10.733], [9.714, 11.101, 4.357], [9.764, 8.508, 4.023], [4.754, 1.21, 9.945], [0.787, 2.94, 7.902], [7.421, 3.853, 6.875], [3.598, 0.258, 0.777], [2.781, 6.917, 5.122], [2.725, 6.12, 11.132], [6.172, 7.938, 0.344], [11.016, 0.571, 7.433], [10.879, 1.54, 9.807], [9.272, 7.621, 9.421], [8.75, 1.136, 2.293], [2.459, 6.553, 2.43], [8.011, 9.528, 10.789], [6.166, 8.59, 9.162], [6.094, 1.293, 0.794], [4.637, 1.933, 7.723], [7.854, 9.576, 5.44], [0.607, 5.375, 1.148], [0.74, 9.682, 8.372], [11.094, 1.492, 3.046], [11.361, 8.086, 1.973], [4.371, 2.458, 3.14], [10.552, 3.095, 0.679], [9.622, 10.195, 8.855], [7.536, 3.095, 9.611], [9.556, 2.775, 7.892], [5.503, 10.345, 11.034]], "Si": [[8.864, 6.137, 9.886], [0.236, 2.247, 11.026], [3.262, 6.188, 3.798], [5.258, 7.684, 8.148], [2.063, 0.082, 1.156], [6.308, 6.487, 3.246], [6.443, 9.131, 10.635], [10.903, 1.98, 8.219], [10.787, 10.375, 7.742], [2.725, 6.454, 9.53], [8.194, 3.604, 8.267], [9.38, 9.133, 10.037], [2.215, 3.634, 8.243], [11.121, 7.773, 3.549], [9.41, 9.679, 5.076], [9.598, 5.394, 4.063], [9.965, 0.287, 2.884], [1.964, 8.247, 5.541], [11.14, 4.568, 0.08], [2.228, 5.56, 1.174], [3.08, 3.423, 3.013], [4.995, 0.454, 11.351], [6.646, 9.354, 4.346], [11.335, 9.423, 1.081]]}}, "structure_relaxed_by_dft": {"cubic_cell_side_angstrom": 11.374, "positions_angstrom": {"B": [[4.166, 2.736, 6.683], [7.752, 4.921, 2.275], [6.834, 6.769, 0.442], [4.125, 1.945, 8.99], [1.289, 8.44, 8.214], [4.246, 9.215, 6.061], [5.24, 2.418, 4.237], [1.062, 1.503, 3.055]], "Mg": [[7.119, 2.772, 0.047], [7.68, 3.517, 4.963], [6.829, 0.812, 2.595], [9.489, 2.928, 2.384], [7.7, 5.887, 6.811]], "O": [[1.219, 1.257, 0.407], [1.649, 2.693, 3.293], [10.489, 10.554, 1.826], [6.546, 2.158, 4.03], [10.617, 9.098, 11.042], [4.765, 6.572, 3.458], [3.018, 2.698, 9.316], [8.814, 5.949, 5.32], [4.321, 8.76, 7.346], [6.628, 10.419, 3.201], [2.137, 5.189, 8.707], [0.904, 8.528, 4.368], [6.737, 6.091, 1.652], [4.769, 2.675, 5.484], [11.054, 6.176, 3.889], [8.602, 5.247, 8.548], [5.281, 9.313, 5.215], [7.563, 6.176, 10.836], [0.821, 3.705, 10.525], [8.979, 5.598, 2.528], [9.518, 3.748, 4.15], [10.329, 9.613, 6.39], [1.332, 7.872, 6.973], [3.104, 3.577, 6.878], [1.456, 9.997, 0.789], [2.968, 4.144, 1.531], [1.795, 0.384, 2.736], [2.968, 9.521, 5.604], [6.143, 6.8, 7.203], [3.153, 4.613, 4.093], [7.796, 3.753, 1.564], [1.745, 7.752, 9.305], [6.947, 7.828, 3.748], [6.906, 4.968, 3.599], [4.229, 6.811, 9.087], [10.064, 5.439, 10.709], [9.7, 11.075, 4.335], [9.757, 8.484, 4.023], [4.74, 1.204, 9.939], [0.776, 2.956, 7.898], [7.405, 3.848, 6.868], [3.6, 0.251, 0.788], [2.803, 6.947, 5.116], [2.728, 6.129, 11.127], [6.167, 7.928, 0.355], [11.004, 0.581, 7.419], [10.889, 1.537, 9.801], [9.265, 7.617, 9.403], [8.729, 1.121, 2.265], [2.461, 6.568, 2.43], [8.011, 9.517, 10.793], [6.174, 8.574, 9.168], [6.087, 1.298, 0.796], [4.632, 1.935, 7.712], [7.845, 9.558, 5.446], [0.608, 5.377, 1.153], [0.732, 9.688, 8.365], [11.066, 1.483, 3.035], [11.352, 8.07, 1.966], [4.353, 2.467, 3.149], [10.548, 3.091, 0.682], [9.608, 10.194, 8.843], [7.503, 3.094, 9.612], [9.539, 2.78, 7.906], [5.503, 10.34, 11.031]], "Si": [[8.865, 6.132, 9.877], [0.248, 2.243, 11.026], [3.257, 6.187, 3.801], [5.26, 7.684, 8.145], [2.066, 0.07, 1.164], [6.317, 6.465, 3.265], [6.442, 9.125, 10.64], [10.893, 1.989, 8.213], [10.776, 10.38, 7.732], [2.724, 6.463, 9.526], [8.169, 3.598, 8.268], [9.375, 9.127, 10.025], [2.207, 3.646, 8.238], [11.12, 7.76, 3.544], [9.4, 9.66, 5.07], [9.611, 5.388, 4.074], [9.943, 0.272, 2.861], [1.961, 8.259, 5.539], [11.141, 4.564, 0.084], [2.23, 5.571, 1.174], [3.06, 3.429, 3.01], [4.988, 0.456, 11.345], [6.639, 9.344, 4.347], [11.332, 9.407, 1.068]]}}, "run_times": ["melt and quench on the learned potential PET-MAD-S 1.6 (with VASP's single points, to correct its pressure), 6 runs (99 to 102 atoms): 3,308 to 6,121 s each on 4 vCPUs (AMD EPYC, Intel Xeon).", "r²SCAN+rVV10 relaxation in VASP, 6 runs (99 to 102 atoms): 188 to 1,030 s each on 16 vCPUs (AMD EPYC, Intel Xeon).", "r²SCAN response to a field in VASP, 4 runs (102 atoms): 764 to 1,784 s each on 16 vCPUs (AMD EPYC, Intel Xeon).", "r²SCAN response to a field in VASP (again, by damped steps, as the Born charges had missed their sum rule), 4 runs (102 atoms): 1,750 to 2,620 s each on 16 vCPUs (AMD EPYC, Intel Xeon).", "r²SCAN+rVV10 force constants in VASP, 4 runs (102 atoms): 418 to 1,044 s each on 16 vCPUs (AMD EPYC, Intel Xeon).", "r²SCAN+rVV10 elastic constants in VASP, 6 runs (99 to 102 atoms): 575 to 1,376 s each on 16 vCPUs (AMD EPYC, Intel Xeon).", "HSE06 levels in VASP, 4 runs (102 atoms): 108 to 202 s each on 16 vCPUs (AMD EPYC, Intel Xeon).", "r²SCAN optical spectrum in VASP, 4 runs (102 atoms): 400 to 814 s each on 16 vCPUs (AMD EPYC, Intel Xeon)."]}